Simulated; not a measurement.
{"film": "amorphous InGaZnO₄ of low density (4.75 g/cm³)", "defect": "one added H", "method": "Plane-wave PAW DFT in VASP 6.6.1, with the potentials In_d, Ga_d_GW, Zn, O and H, at 450 eV, in a periodic amorphous cell of about 72 metal atoms, made self-consistent at the one k-point (¼, ¼, ¼). Each run begins with a rough one in PBEsol, which in a charged cell gives a BRMIX warning, as it starts from neutral atoms. Every run is a single point at a structure that r²SCAN relaxed in our DFT code, in a cell that a learned potential had quenched. A defect's structure is a minimum from a search about one site. It needn't be the lowest there, nor its charge the stable one. The cell has one defect for about 100 O, and a uniform background cancels any charge. Its O are matched to the perfect film's by the least movement, which also names any vacant site, and a distance from the defect is from the nearest of that site and its H. r²SCAN and LAK are meta-GGAs, and HSE06 is a screened hybrid. A shift is a core electron's binding energy, as XPS sees it, less its element's mean in the perfect cell. An initial-state shift has no hole, and is that of the depth of r²SCAN's 1s level, for the metals too. A shift with the hole comes from the cost in total energy of taking an electron from one atom's O 1s, In 3d, Ga 2p or Zn 2p shell and out of the cell, while the valence electrons relax, without spin, and the atoms and the other core electrons are held. That cost less the 1s level's depth is set against its mean over eight O, or two atoms of that metal, drawn at random from the perfect cell, and the difference is added to the initial-state shift. A defect's cell is aligned with the perfect one on the levels of the half of the atoms that lie furthest from the defect. The atoms described are any hydroxyl's O, the nearest metal to any H on metal and, where electrons are trapped, the nearby metal or pair of metals whose spheres gain most s electrons in r²SCAN. Beside an H, those must also match the metals that hold the electrons in our DFT code. If that leaves no O or no metal, the most changed one is added, which is that within 4 Å whose 1s level the defect moves most, up or down. In, Ga and Zn count as bonded to O within 2.65, 2.35 and 2.5 Å, and to H within 2.45, 2.2 and 2.25, and H to O within 1.3.", "film's_making": "The film is modelled by 8 cubic, periodic and stoichiometric cells of 168 atoms, with no surface and no hydrogen of their own. A learned potential cooled each from a melt, at 10 K/ps from 1,900 to 700 K, in a swollen box that it then released, which left it less dense, with wider voids. r²SCAN relaxed the cells to zero pressure, though a cube keeps a shear stress of about 1 GPa, and aged them: it put a vacancy (neutral, and +2) or a proton at each O, or a hydride beside each metal atom, relaxed, undid that and relaxed again, and kept any form that was over 0.04 eV lower with no O–O or metal–metal bond. A wider search can still find lower ones. A sputtered or ALD film isn't made so, and its structure may differ.", "known_errors": "An initial-state shift can have the wrong sign beside a defect: in our first 450 or so defects, r²SCAN's hole added 0.4 to 1.0 eV at a hydroxyl, and took 0.3 to 1.0 eV from a metal with trapped electrons, 0.2 ± 0.1 from a hydride's metal and 0.1 ± 0.2 from an O beside a vacancy. Beside a charged defect that was alone, with no free carriers, the shifts would be roughly 0.2 eV higher for each positive charge and lower for each negative one, which can be 100% of them, and that isn't added. The few drawn atoms leave the zero of the shifts with a hole unsure by about 0.04 eV, or 8% of a shift of 0.5 eV. In five defects' cells, a cutoff of 600 eV or four k-points moved r²SCAN's shifts by at most 0.01 eV, or 2% of their mean size. Between gases, such shifts were within about 5% of those of PySCF with all electrons, though each metal had only two or three gases. No larger cell was tried, and no second code has repeated a film.", "lab_check": "Against hydroxyls' measured O 1s shifts in eight crystalline hydroxides and oxyhydroxides, r²SCAN's were 14% (0.16 eV) off on average, mostly too small, which passes our bar of 25%. LAK's and HSE06's were 12% off. In amorphous InGaZnO₄, ZnGa₂O₄ and ZnAl₂O₄, seven separations of O 1s from a metal's line, less the same in that metal's own oxide, were 92% (0.23 eV) off in r²SCAN, which misses that bar, though the sources themselves scatter by 0.1 to 0.3 eV. The shifts of metal–metal bonds in GaSe and InSe had the right sign and were 33% too small, but are too few for a test. No shift at a vacancy or a hydride was checked.", "series": "XPS shifts: added H atoms in amorphous InGaZnO₄ of low density (4.75 g/cm³)", "cell": {"name": "cell 7, site 148", "atoms_with_no_defect": "In24 Ga24 Zn24 O96", "side_Å": 13.74, "film's_density_g/cm³": 4.75}, "charge": "−1", "hydrogen_is": "a hydroxyl", "atoms_within_4_Å_of_the_defect_or_described_below,_by_their_numbers_in_this_cell,_xyz_in_Å": "H 168: 0.00 0.00 0.00; O 91: 0.54 -0.51 0.68; O 136: -0.44 0.79 -1.29; Ga 24: -0.34 -0.62 2.28; In 23: -0.04 -1.38 -2.07; In 17: 0.80 2.45 -0.40; O 148: -0.41 2.30 1.33; In 16: 2.73 -0.19 0.35; O 163: -2.11 -0.06 2.02; Ga 44: -2.14 1.71 1.30; O 117: 2.51 1.47 -0.91; Ga 46: -2.15 1.10 -1.87; O 80: 2.30 -1.50 -1.34; Zn 52: 1.10 2.00 2.58; O 125: -2.80 2.03 -0.43; O 152: 2.63 0.97 2.08; O 166: -0.07 -2.39 2.78; O 78: 0.09 0.53 3.67; O 167: 1.05 -0.37 -3.64; O 158: 2.86 -2.18 1.40", "about_this_form": ["In r²SCAN this form's highest filled level lies over the conduction edge or within 0.3 eV of it, so in a larger cell the band may take its electrons.", "Its H is bonded as at charge +1, and metals nearby trap the two further electrons. Except in Ga-rich films with no In, such forms nearly always lie over their site's form at +1 in HSE06, even with the Fermi level at the conduction edge."], "atoms": [{"line": "O 1s of atom 91", "is": "a hydroxyl's O", "neighbours_(and_how_many_O_each_metal_has)": "Ga at 1.82 Å (4 O), In at 2.24 Å (6 O); H at 1.006 Å", "from_the_defect_Å": 1.01, "in_the_perfect_film": "Ga at 1.82 Å (4 O), In at 2.12 Å (5 O), In at 2.24 Å (6 O)", "moved_from_there_Å": 0.19, "initial-state_shift_in_r²SCAN_eV": 0.27, "of_which_the_change_from_the_perfect_film_eV": 0.39, "shift_with_the_hole_eV": {"r²SCAN": 0.81, "LAK": 0.94, "HSE06": 0.78}}, {"line": "In 3d of atom 23", "is": "a metal with a share of the trapped electrons", "neighbours": "O at 2.16, 2.34 and 2.46 Å; nearest metal Zn at 2.99 Å", "from_the_defect_Å": 2.49, "in_the_perfect_film": "O at 2.05, 2.07, 2.12, 2.16 and 2.20 Å; nearest metal Zn at 2.96 Å", "moved_from_there_Å": 1.68, "s_electrons_gained_in_r²SCAN": 0.35, "initial-state_shift_in_r²SCAN_eV": -0.42, "of_which_the_change_from_the_perfect_film_eV": -0.61, "shift_with_the_hole_eV": {"r²SCAN": -0.99, "LAK": -0.86, "HSE06": -1.12}}], "other_atoms_within_4_Å": {"columns": "the atom (and its neighbours), its distance from the defect in Å, its initial-state shift in r²SCAN, and the change in that from the perfect film, in eV", "rows": ["O 136 (In2Ga, was In2Ga2) 1.58 -0.52 -0.88", "Ga 24 (4 O) 2.39 0.17 0.01", "In 17 (5 O) 2.61 -0.25 -0.34", "O 148 (InGaZn) 2.69 -0.20 -0.32", "In 16 (6 O) 2.76 -0.55 -0.48", "O 163 (Ga2Zn) 2.92 0.45 -0.02", "Ga 44 (4 O) 3.03 0.02 -0.09", "O 117 (In2Zn, was In3Zn) 3.05 -0.96 -0.95", "Ga 46 (4 O) 3.06 -0.10 -0.39", "O 80 (In2GaZn) 3.06 -0.27 -0.40", "Zn 52 (4 O) 3.45 -0.69 -0.17", "O 125 (InGa2) 3.48 -0.06 -0.17", "O 152 (InZn2) 3.49 -1.00 -0.37", "O 166 (InGa2) 3.66 0.58 -0.02", "O 78 (Ga2Zn2) 3.71 -0.04 -0.10", "O 167 (InGaZn) 3.80 -0.96 -0.92", "O 158 (InGa2Zn) 3.86 0.25 -0.30"]}, "initial-state_shifts_in_r²SCAN_of_the_cell's_95_O_other_than_a_hydroxyl's": {"mean_change_from_the_perfect_film_of_the_11_within_4_Å_eV": -0.4, "greatest_eV": {"here": 0.81, "at_the_same_sites_in_the_perfect_film": 0.76}, "number_over_+0.8_eV": {"here": 2, "at_the_same_sites_in_the_perfect_film": 0}}, "rough_addition_to_the_shifts_beside_the_defect_if_it_were_alone,_with_no_background_or_free_carriers,_as_a_point_charge_in_the_film's_calculated_static_permittivity_eV": -0.3, "mean_seconds_for_one_hole_on_16_vCPUs,_with_the_last_two_starting_from_r²SCAN's_orbitals": {"the start in PBEsol": 378, "r²SCAN": 642, "LAK": 714, "HSE06": 3198}, "run_times": ["r²SCAN ground state, with core levels and field gradients, in VASP, 2 runs (168 to 169 atoms): 782 to 931 s each on 16 vCPUs (AMD EPYC, Intel Xeon).", "single points with a core hole in r²SCAN, then LAK, then HSE06, in VASP, 2 runs (169 atoms): 3,818 to 6,051 s each on 16 vCPUs (AMD EPYC, Intel Xeon).", "LAK ground state, with core levels and field gradients, in VASP (169 atoms): 1,056 s on 16 vCPUs (Intel Xeon).", "HSE06 ground state, with core levels and field gradients, in VASP (169 atoms): 2,940 s on 16 vCPUs (Intel Xeon)."]}